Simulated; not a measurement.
{"formula": "Mg2Ni12Si7", "space_group": "P-6", "property": "electric field gradients and quadrupole couplings", "method": {"name": "r²SCAN", "program": "our DFT code", "known_error": "In our tests on 74 crystals, 83 quadrupole couplings of various elements lay typically 10% from the measured ones, and within 25% four times in five, though small ones can be far off."}, "notes": ["The gradients are for atoms at rest. Vzz is the tensor's principal value of largest size. A coupling is the size of eQVzz/h, for the isotope's tabulated quadrupole moment Q (Stone, IAEA, INDC(NDS)-0833, 2021). A site's number counts its element's sites in the structure's order.", "The gradient at Ni1, Ni2, Ni3 and Ni4 is less sure than the known error says. In our repeats of gradients over 0.3 × 10²¹ V/m² that passed our other checks, our DFT code's and VASP's sizes differed by over a quarter at 17 of 48 sites of Ni and 12 of 44 of Ir, against 4% of all others."], "caution": "Some of these results are doubtful; see the notes after them.", "values": {"sites": {"Mg1": {"Vzz_1e21_V_per_m2": -0.2, "asymmetry": 0.0, "Vzz_axis": "along c", "isotope": "25Mg", "quadrupole_coupling_size_MHz": 0.939, "highest_NQR_line_MHz": 0.282}, "Mg2": {"Vzz_1e21_V_per_m2": -0.29, "asymmetry": 0.0, "Vzz_axis": "along c", "isotope": "25Mg", "quadrupole_coupling_size_MHz": 1.39, "highest_NQR_line_MHz": 0.417}, "Ni1": {"Vzz_1e21_V_per_m2": -2.2, "asymmetry": 0.16, "isotope": "61Ni", "quadrupole_coupling_size_MHz": 8.62, "highest_NQR_line_MHz": 4.33}, "Ni2": {"Vzz_1e21_V_per_m2": -2.07, "asymmetry": 0.54, "isotope": "61Ni", "quadrupole_coupling_size_MHz": 8.11, "highest_NQR_line_MHz": 4.25}, "Ni3": {"Vzz_1e21_V_per_m2": -1.91, "asymmetry": 0.17, "isotope": "61Ni", "quadrupole_coupling_size_MHz": 7.5, "highest_NQR_line_MHz": 3.77}, "Ni4": {"Vzz_1e21_V_per_m2": -2.14, "asymmetry": 0.85, "isotope": "61Ni", "quadrupole_coupling_size_MHz": 8.36, "highest_NQR_line_MHz": 4.66}, "Si1": {"Vzz_1e21_V_per_m2": 1.75, "asymmetry": 0.0}, "Si2": {"Vzz_1e21_V_per_m2": -2.42, "asymmetry": 0.68}, "Si3": {"Vzz_1e21_V_per_m2": 1.72, "asymmetry": 0.73}}}, "structure": {"cell": {"a": 9.138, "c": 3.504}, "sites": [["Mg", "1a", 0, 0, 0], ["Mg", "1d", "1/3", "2/3", 0.5], ["Ni", "3j", 0.107, 0.3928, 0], ["Ni", "3j", 0.3883, 0.2102, 0], ["Ni", "3k", 0.0456, 0.7672, 0.5], ["Ni", "3k", 0.5422, 0.1153, 0.5], ["Si", "1e", "2/3", "1/3", 0], ["Si", "3j", 0.0723, 0.6175, 0], ["Si", "3k", 0.2575, 0.0384, 0.5]], "relaxed_in": "r²SCAN", "starting_structure": "a calculated one from the Alexandria database"}, "ground_state": {"method": "r²SCAN", "program": "our DFT code", "energy_above_hull_meV_per_atom": 37, "magnetic_order": "none"}, "notes_on_the_results": {"notes": ["At Ni1, Ni2, Ni3, Ni4, Si1, Si2 and Si3, a coarser mesh of k-points may change the gradient by up to a quarter, or by 0.04 × 10²¹ V/m² where it is small.", "Where the asymmetry is near 1, Vzz's sign and axis say little."]}, "run_times": {"this_property": ["Our DFT code, r²SCAN single point with electric field gradients, 2 runs (21 atoms): 20 s (504 k-points) and 39 s (882 k-points) on 16 vCPUs (AMD EPYC)."]}}